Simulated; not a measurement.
{"formula": "GaAlO3", "space_group": "Pna2_1", "property": "point defect", "of": {"defect": "F on O's site", "site": ["O", "4a", 0.1491, 0.8308, 0.8223]}, "method": {"name": "r²SCAN supercell at one k-point, searched from several starting structures in PBEsol, corrected for its size, and set against HSE06's band edges", "program": "VASP 6.6.1, with our DFT code for the band edges and the permittivity, and pydefect 0.10.1 for the correction"}, "notes": ["The remaining notes are on the crystal's structure and ground state.", "The gap in r²SCAN is typically 20 to 30% too narrow, by our tests."], "caution": "Some of these results are doubtful; see the notes after them.", "values": {"host_band_gap_eV": 5.28, "stable_charges": [1, 0], "transition_levels": [{"charges": "+1/0", "above_valence_band_eV": 5.26, "below_conduction_band_eV": 0.02, "kind": "shallow donor"}], "formation_energy_with_fermi_level_at_valence_band_top_eV": {"+1": -3.24, "0": 2.02}, "formation_energy_with_fermi_level_in_mid_gap_eV": -0.6, "growth_for_these_energies": {"favours_the_defect": "most", "chemical_potentials_from_elements_at_0_K_eV": {"F": -4.08, "O": -3.36}, "in_equilibrium_with": ["the phases into which the crystal would decompose, in its place", "solid Al₂O₃ from the Materials Project", "solid Ga₂O₃ from the Materials Project", "solid AlF₃ from the Materials Project", "solid GaO from our own calculations"]}}, "structure": {"cell": {"a": 4.94, "b": 8.513, "c": 9.063}, "sites": [["Ga", "4a", 0.1811, 0.1495, 0], ["Ga", "4a", 0.1848, 0.8421, 0.1862], ["Al", "4a", 0.1787, 0.4659, 0.2016], ["Al", "4a", 0.1888, 0.1576, 0.4093], ["O", "4a", 0.0175, 0.6793, 0.0592], ["O", "4a", 0.0301, 0.3359, 0.0597], ["O", "4a", 0.0372, 0.0126, 0.5605], ["O", "4a", 0.1491, 0.8308, 0.8223], ["O", "4a", 0.1511, 0.5073, 0.7909], ["O", "4a", 0.1685, 0.155, 0.7954]], "relaxed_in": "r²SCAN", "starting_structure": "a calculated one from the Materials Project"}, "ground_state": {"method": "r²SCAN", "program": "our DFT code", "energy_above_hull_meV_per_atom": 30, "magnetic_order": "none"}, "notes_on_the_results": {"notes": ["Charges from +1 to −1 were calculated, in a supercell of 80 atoms whose images lie 9.8 Å apart. There, at one mean-value k-point, away from Γ, VASP relaxed 13 defect structures with PBEsol, and then, with r²SCAN, the best at each charge that the defect held. A relaxation stops, often at its first step in the second functional, once it is predicted to gain under 4 meV more in the first or 8 meV in the second, and that gain is counted. One that runs out of steps may have up to 50 meV left. The size correction (after Kumagai and Oba) uses a static permittivity of 13.6 to 15.5 by axis. Of three sites it is on the one that is lowest at a charge of +1, by 0.37 and 0.94 eV in PBEsol. Its other charges were started only there, and on another site its levels may differ. Of the six sites that O has, only three were calculated.", "Aligned by the mean electrostatic potential, HSE06's valence-band top lies 0.87 eV below r²SCAN's, and its conduction-band bottom 0.26 eV above r²SCAN's, whose gap is 4.15 eV with the supercell's settings. Unless it is said below, a deep level stays put while those edges move, so its depth changes by that edge's shift.", "The level (+1/0) is shallow: no deeper state of its electron was found by a search that began in PBEsol, and a hydrogen-like model with a calculated band mass of 0.35 free-electron masses binds it by roughly 0.023 eV.", "At a charge of +1, it has 3 Al at 1.97 to 2.05 Å, where O had 3 Al at 1.80 to 1.85 Å.", "These energies put the crystal 30 meV per atom above its competing phases of other formulas, which is within the functional's error, so it is taken as level with them, which narrows the chemical potentials' range or fixes them.", "At a charge of −1 the extra electrons spread widely from each of the search's usual starting structures that settled in PBEsol, whose conduction band lies too low. So four distorted starting structures were relaxed again at a k-point where that band lies 0.74 eV higher. The lowest structure that kept those electrons localised was relaxed in r²SCAN at the usual k-point, and kept them there too.", "With the Fermi level at the valence-band top, the formation energy is 8.23 eV at a charge of −1. By these runs that charge is never stable, and in a larger cell the defect may not keep it.", "F₂ and O₂ are taken as no richer than at 1000 K and 1 bar, and all else is at 0 K. With the Fermi level less than 3.24 eV above the valence-band top its energy is below zero, so it would form until it had pushed the Fermi level back.", "Only the nearest neighbours are listed, so longer bonds may be left out. HSE06 often makes so wide a gap too narrow, by a few tenths of an eV or, in the widest, by over 2 eV, so levels may lie further from one edge or both than is given, and one just inside the true gap may be missed. The edges' error also passes into the formation energies of charged states, and of those with a shallow or localised carrier.", "Another form of this crystal is 3 meV per atom lower, so this one may be unstable to a distortion that this supercell can't hold."], "on_the_method": {"known_error": "Twenty donors' levels were 0.15 eV from measured ones on average, but the seven deeper than 0.1 eV were 0.4 off and the worst 1.4; formation energies were 0.5 eV off for Schottky and Frenkel pairs, nearly all in halides, and a like calculation of neutral oxygen vacancies was 0.8 eV off."}}, "run_times": {"this_property": ["Our DFT code, r²SCAN single point (40 atoms, 24 k-points): 20 s on 4 vCPUs (AMD EPYC).", "Our DFT code, HSE06 single point with band energies (40 atoms, 16 k-points, bands at 1 k-point): 2.2 min on 16 vCPUs (AMD EPYC).", "Our DFT code, r²SCAN single point with band energies (40 atoms, 54 k-points, bands at 4 k-points): 14 s on 16 vCPUs (AMD EPYC).", "Our DFT code, r²SCAN DFPT Γ-point phonons, permittivity and Born charges with their ground state (40 atoms, 24 k-points, further k-points of its own for the field's response): 2.5 min on 16 vCPUs (AMD EPYC).", "pydefect, finite-size charge corrections, 21 runs: 2 to 3 s each on 4 vCPUs, summing to 49 s.", "Its runs, timed or not, include those on the perfect crystal, and any on an element, but not those behind its hull of competing phases."]}}